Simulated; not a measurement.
{"formula": "La6Co3In", "space_group": "P2_1/m", "property": "plasma frequency and Fermi velocity", "method": {"name": "r²SCAN", "program": "The DFT code and BoltzTraP2 26.3.1", "known_error": "In our tests on 28 metals, its plasma frequencies missed the measured ones by 13% in the median and were mostly too high, most of all in the magnets Fe and FeSn, at 1.7 and 2.6 times the measured."}, "notes": ["BoltzTraP2 interpolated the bands from 1944 irreducible k-points. The sums over the Fermi surface are at 300 K, without spin–orbit coupling. The plasma frequency is Drude's, unscreened. All electrons are taken to have one mean free path λ, which isn't calculated. Correlations that make electrons heavier are left out.", "The remaining notes are on the crystal's structure and ground state.", "r²SCAN puts the magnetic metals Cr, Fe and Co too low in energy beside many of their compounds, so one that has been made can seem unstable, most of all where that element is among its competing phases."], "structure": {"cell": {"a": 11.748, "b": 3.955, "c": 12.809, "beta": 106.28}, "sites": [["La", "2e", 0.0171, 0.25, 0.3904], ["La", "2e", 0.1019, 0.25, 0.9391], ["La", "2e", 0.333, 0.25, 0.5301], ["La", "2e", 0.5865, 0.25, 0.9171], ["La", "2e", 0.7111, 0.25, 0.2136], ["La", "2e", 0.8042, 0.25, 0.7484], ["Co", "2e", 0.0251, 0.25, 0.1626], ["Co", "2e", 0.3437, 0.25, 0.9215], ["Co", "2e", 0.8298, 0.25, 0.5177], ["In", "2e", 0.4501, 0.25, 0.3077]], "relaxed_in": "r²SCAN", "starting_structure": "a calculated one from the Alexandria database"}, "values": {"plasma_frequency_eV": 1.59, "rms_fermi_velocity_1e5_m_per_s": 2.02, "resistivity_times_mean_free_path_1e-16_ohm_m2": 44.2, "lowest_plasma_frequency_eV": 1.09, "highest_plasma_frequency_eV": 2.02, "resistivity_times_mean_free_path_along_best_axis_1e-16_ohm_m2": 32.2, "resistivity_times_mean_free_path_along_worst_axis_1e-16_ohm_m2": 73.4}, "ground_state": {"method": "r²SCAN", "program": "dft", "energy_above_hull_meV_per_atom": 151, "magnetic_order": "none"}, "notes_on_the_results": {"notes": ["The plasma frequency is 2.02 eV along b, 1.54 at 12° from [10−1] and 1.09 at 7° from [101], with a root mean square of 1.59. On their own k-mesh, these sums have 0.68 states per eV and atom at the Fermi level.", "The resistivity times λ is 32.2 × 10⁻¹⁶ Ω m² along b, 43.2 at 8° from [10−1] and 73.4 at 3° from [101], with a harmonic mean of 44.2."]}, "run_times": {"this_property": ["r²SCAN single point with band energies, 11 runs (20 atoms, 84 k-points): from 56 s (bands at 320 k-points) to 4.4 min (bands at 648 k-points) on 16 vCPUs, summing to 27 min.", "BoltzTraP2, band interpolation and Boltzmann transport, 5 runs (20 atoms, 12 bands): from 3 s (39 irreducible k-points) to 19 s (1,944 irreducible k-points) on 4 vCPUs, summing to 34 s.", "Together these used 7.2 vCPU-hours."]}}